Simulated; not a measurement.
{"formula": "SnSeS", "space_group": "Pmn2_1", "property": "Bader charges", "method": {"name": "r²SCAN+rVV10, with Bader's analysis of the density", "program": "our DFT code", "known_error": "In our tests on over 100 crystals, our DFT code's and VASP's mean charges of an element differed by 0.01 e in the median, and by about 0.3 e at most, in perchlorates, where our DFT code's match a calculation with all the electrons."}, "notes": ["Sites are numbered by element in the order of the structure's list, and are given only where an element's atoms differ by 0.05 e or more.", "A Bader charge is not an oxidation state: in a salt it's usually smaller, and in an alloy it also counts how the atoms share the space.", "Our own script averages the atoms' charges, and gives any maximum of the density on a bond between two like atoms of a non-metal or metalloid to those atoms.", "The values leave out spin–orbit coupling."], "caution": "The crystal's structure or ground state is in some doubt; see the notes after the results.", "values": {"mean_charges_e": {"Sn": 1.53, "Se": -0.68, "S": -0.85}, "charges_of_unlike_sites_e": {"Sn1": 1.48, "Sn2": 1.57}, "mean_basin_volumes_Å3": {"Sn": 15.5, "Se": 30.5, "S": 28.6}}, "structure": {"cell": {"a": 3.745, "b": 6.474, "c": 12.302}, "sites": [["Sn", "2a", 0, 0.0895, 0], ["Sn", "2a", 0, 0.4105, 0.4983], ["Se", "2a", 0, 0.0753, 0.3692], ["Se", "2a", 0, 0.7428, 0.6299], ["S", "2a", 0, 0.4205, 0.8821], ["S", "2a", 0, 0.7558, 0.1158]], "relaxed_in": "r²SCAN+rVV10", "starting_structure": "a calculated one from the Open Quantum Materials Database"}, "ground_state": {"method": "r²SCAN+rVV10", "program": "our DFT code", "energy_above_hull_meV_per_atom": 8, "magnetic_order": "none"}, "notes_on_the_results": {"notes": ["The remaining notes are on the crystal's structure and ground state.", "The crystal's relaxation moved far from the starting structure.", "At its size, the gap in r²SCAN+rVV10 is typically 20 to 40% too narrow, by our tests, and can be under half the real one."]}, "run_times": {"this_property": ["Our DFT code, r²SCAN+rVV10 single point with Bader charges (12 atoms, 150 k-points): 53 s on 4 vCPUs (Intel Xeon)."]}}